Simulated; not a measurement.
{"formula": "MnNiSb2", "space_group": "P-3m1", "property": "relaxed structure and formation energy", "method": {"name": "r²SCAN", "program": "dft", "known_error": "On magnetic metals in our tests, it missed measured formation enthalpies by 0.08 eV per atom and volumes by 2% on average. Its competing phases and elements may have used any of our builds. Put on one zero, their energies agreed within 0.13 meV per atom in nine of ten, but about one magnetic run in fifty ended in another state."}, "notes": ["A learned potential took the relaxation's first steps, and DFT finished it. No distortion of lower symmetry was looked for, except any that an order of spins or orbitals brings, so the crystal may be unstable against one.", "The values with spin–orbit coupling rest on a further run, with no atom moved and the spins started along c. All the others leave it out.", "The hull is built from a list of measured and predicted phases of these elements, in the same method. Most of those were relaxed by a learned potential and then loosely by DFT, which in a few left the potential's cell as it was.", "In our tests the cohesive energies of 22 transition metals missed by 0.4 eV per atom on average, and a compound carries its elements' errors in proportion.", "The states at the Fermi level are averaged over about 0.1 eV.", "Our list of phases has no other structure of this formula, so none was compared.", "The relaxed crystal is itself among the listed phases, one from the Materials Project.", "r²SCAN can give a metal moments that are too large, or that the real one lacks, and can choose the wrong order."], "values": {"formation_energy_eV_per_atom": -0.212, "energy_above_hull_meV_per_atom": 74, "cohesive_energy_eV_per_atom": 3.45, "band_gap_eV": 0.0, "states_at_fermi_level_per_eV_per_atom": 0.57, "unenhanced_sommerfeld_coefficient_mJ_per_K2_per_mol_of_atoms": 1.34, "density_g_per_cm3": 7.69, "volume_Å3_per_atom": 19.28, "magnetic_order": "antiferromagnetic", "kind_of_order_is_decided_in_this_method": true, "net_moment_μB_per_formula_unit": 0.0, "formation_energy_with_spin_orbit_eV_per_atom": -0.21, "band_gap_with_spin_orbit_eV": 0.0, "states_at_fermi_level_with_spin_orbit_per_eV_per_atom": 0.57, "dimensions_of_bonding": 3, "is_polar": false, "nearest_neighbours_Å": {"Ni–Sb": 2.63, "Mn–Ni": 2.71}, "neighbours": {"Mn": "2 Ni at 2.71 Å and 6 Sb at 2.78 Å", "Ni": "6 Sb at 2.63 Å and 2 Mn at 2.71 Å", "Sb": "3 Ni at 2.63 Å and 3 Mn at 2.78 Å"}, "shortest_distances_of_other_pairs_Å": {"Sb–Sb": 3.36}, "lowest_mixture_of_other_formulas": [{"formula": "MnNiSb", "space_group": "F-43m", "share_of_atoms": 0.75, "formation_energy_eV_per_atom": -0.38, "structure_is_from": "the Materials Project"}, {"formula": "Sb", "share_of_atoms": 0.25}], "energy_above_that_mixture_meV_per_atom": 74}, "structure": {"cell": {"a": 4.053, "c": 5.421}, "sites": [["Mn", "1a", 0, 0, 0], ["Ni", "1b", 0, 0, 0.5], ["Sb", "2d", "1/3", "2/3", 0.2776]], "relaxed_in": "r²SCAN", "before_relaxation": {"source": "a calculated one from the Materials Project", "space_group": "P-3m1", "cell": {"a": 3.995, "c": 5.462}, "sites": [["Mn", "1a", 0, 0, 0], ["Ni", "1b", 0, 0, 0.5], ["Sb", "2d", "1/3", "2/3", 0.2656]]}}, "notes_on_the_results": {"notes": ["The formation energy is relative to antiferromagnetic δ-Mn (lower in r²SCAN than its usual form), ferromagnetic fcc Ni and rhombohedral Sb."]}, "run_times": {"relaxation_and_ground_state": ["The learned potential PET-OMat, first guess at the structure, which DFT may not use (4 atoms): 10 s on 4 vCPUs (Intel Xeon).", "r²SCAN single point, 7 runs (spin-polarised): from 5 s (4 atoms, 525 k-points, light settings) to 15 s (8 atoms, 576 k-points) on 4 vCPUs, summing to 62 s.", "r²SCAN single point, 3 runs (spin-polarised, light settings): from 8 s to 15 s (both of those: 16 atoms, 144 k-points) on 16 vCPUs, summing to 33 s.", "r²SCAN relaxation (4 atoms, 486 k-points, spin-polarised, 6 steps): 12 s on 4 vCPUs (Intel Xeon 6975P-C).", "r²SCAN relaxation (4 atoms, 3,072 k-points, spin-polarised, 6 steps): 15 s on 16 vCPUs (AMD EPYC).", "r²SCAN relaxation (8 atoms, 243 k-points, spin-polarised, 4 steps): 3 s on one H100 GPU.", "r²SCAN single point with band energies (8 atoms, 576 k-points, bands at 172 k-points, spin-polarised): 28 s on 4 vCPUs (AMD EPYC 9R45).", "r²SCAN single point with density of states (8 atoms, 144 k-points, 1,152-point k-mesh for the density of states, spin-polarised): 11 s on 16 vCPUs (AMD EPYC).", "r²SCAN+SOC single point with density of states (8 atoms, 144 k-points, 1,152-point k-mesh for the density of states): 99 s on 16 vCPUs (AMD EPYC).", "Together these used 50 vCPU-minutes and 3 s of an H100."]}}